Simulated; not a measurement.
{"formula": "Sc2CrInC", "space_group": "P4/mmm", "property": "magnetic ground state among collinear orders", "method": {"name": "r²SCAN", "program": "dft", "known_error": "On metals of V to Ni other than oxides and halides in our tests, it told rightly whether a magnet has a net moment or is an antiferromagnet in 82 of 96, made strong magnets' net moments 14% too large on average, and gave moments to 13 of 22 that have no magnetic order. Its competing phases and elements may have used any of our builds. Put on one zero, their energies agreed within 0.13 meV per atom in nine of ten, but about one magnetic run in fifty ended in another state."}, "notes": ["The moments are spins alone, and a site's is that within a sphere whose radius is about 0.4 of its atom's shortest bond.", "r²SCAN puts the magnetic metals Cr, Fe and Co too low in energy beside many of their compounds, so one that has been made can seem unstable, most of all where that element is among its competing phases.", "Plain r²SCAN's moments in the antiferromagnetic metals that we tested were about right where the measured ones are large, but 1 to 2 μB too high where those are about 2 μB or less. Plain r²SCAN also gives moments, small or large, to many metals that have no magnetic order."], "caution": "Some of these results are doubtful; see the notes after them.", "values": {"magnetic_order": "antiferromagnetic", "kind_of_order_is_decided_in_this_method": true, "net_moment_μB_per_formula_unit": 0.0, "site_moments_μB": {"Cr": [2.58, -2.58], "In": [0.08, -0.08]}, "list_of_orders": [{"order": "the ground state's order (spins opposed in all of the Cr–Cr pairs at 4.11 Å and none at 4.55 Å)", "energy_meV_per_magnetic_atom": -83}, {"order": "spins opposed in all of the Cr–Cr pairs at 4.11 Å and all at 4.55 Å", "energy_meV_per_magnetic_atom": -29}, {"order": "parallel spins", "energy_meV_per_magnetic_atom": 0}, {"order": "spins opposed in all of the Cr–Cr pairs at 4.11 Å and half at 4.55 Å", "energy_meV_per_magnetic_atom": 41}]}, "structure": {"cell": {"a": 4.531, "c": 4.129}, "sites": [["Sc", "2e", 0, 0.5, 0.5], ["Cr", "1a", 0, 0, 0], ["In", "1c", 0.5, 0.5, 0], ["C", "1b", 0, 0, 0.5]], "relaxed_in": "r²SCAN", "starting_structure": "a calculated one from the Alexandria database"}, "ground_state": {"method": "r²SCAN", "program": "dft", "energy_above_hull_meV_per_atom": 28}, "notes_on_the_results": {"notes": ["By their coarse meshes of k-points, the list's energies can be several meV off.", "Spins are opposed in all of the Cr–Cr pairs at 4.13 Å and in none at 4.53 Å. The spins form alternating (001) layers, 4.1 Å apart.", "This is the lowest state found from seven collinear starts. The list's distances and energies, per Cr, are from rougher runs with fewer k-points, on the structure relaxed from parallel spins. With the two compared states relaxed and with the full k-points, this state lies 81 meV per Cr below parallel spins. The list leaves out further states, from +84 up."]}}